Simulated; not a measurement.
{"formula": "Zr6FeZn5", "space_group": "Immm", "property": "relaxed structure and formation energy", "method": {"name": "r²SCAN", "program": "dft", "known_error": "On magnetic metals in our tests, it missed measured formation enthalpies by 0.08 eV per atom and volumes by 2% on average. Its competing phases and elements may have used any of our builds. Put on one zero, their energies agreed within 0.13 meV per atom in nine of ten, but about one magnetic run in fifty ended in another state."}, "notes": ["A learned potential took the relaxation's first steps, and DFT finished it. No distortion of lower symmetry was looked for, except any that an order of spins or orbitals brings, so the crystal may be unstable against one.", "The hull is built from a list of measured and predicted phases of these elements, in the same method. Most of those were relaxed by a learned potential and then loosely by DFT, which in a few left the potential's cell as it was.", "In our tests the cohesive energies of 22 transition metals missed by 0.4 eV per atom on average, and a compound carries its elements' errors in proportion.", "The states at the Fermi level are averaged over about 0.1 eV.", "A label such as Zr1 counts that element's sites, in the structure's order.", "The formation energy is relative to ω-Zr (lower in r²SCAN than its usual form), ferromagnetic bcc Fe and hcp Zn.", "Our list of phases has no other structure of this formula, so none was compared.", "r²SCAN puts the magnetic metals Cr, Fe and Co too low in energy beside many of their compounds, so one that has been made can seem unstable, most of all where that element is among its competing phases. In our tests, the formation energies of CoSb, Co₂P, Zr₂Co, HfCo₂, FeGe, FeSi and Cr₃Si lay about 0.1 to 0.2 eV per atom above measured ones, but those of Pt's alloys with Cr or Fe (CrPt₃, FePt, FePt₃ and Fe₃Pt) lay about as far below.", "r²SCAN can give a metal moments that are too large, or that the real one lacks, and can choose the wrong order."], "values": {"formation_energy_eV_per_atom": -0.258, "energy_above_hull_meV_per_atom": 35, "cohesive_energy_eV_per_atom": 4.11, "band_gap_eV": 0.0, "states_at_fermi_level_per_eV_per_atom": 0.62, "unenhanced_sommerfeld_coefficient_mJ_per_K2_per_mol_of_atoms": 1.45, "density_g_per_cm3": 7.11, "volume_Å3_per_atom": 18.11, "magnetic_order": "ferrimagnetic", "kind_of_order_is_decided_in_this_method": true, "net_moment_μB_per_formula_unit": 0.32, "dimensions_of_bonding": 3, "is_polar": false, "nearest_neighbours_Å": {"Zr–Fe": 2.81, "Zr–Zn": 2.84}, "neighbours": {"Zr1": "2 Fe at 2.84 Å, 6 Zn (4 at 2.89 and 2 at 2.90 Å) and 6 Zr (1 at 3.21, 4 at 3.28 and 1 at 3.39 Å)", "Zr2": "1 Fe at 2.81 Å, 7 Zn at 2.84 to 2.88 Å and 6 Zr at 3.25 to 3.38 Å", "Fe": "8 Zr (4 at 2.81 and 4 at 2.84 Å) and 6 Zn (2 at 3.30 and 4 at 3.35 Å)", "Zn1": "8 Zr (4 at 2.84 and 4 at 2.89 Å), 2 Fe at 3.30 Å and 4 Zn at 3.32 Å", "Zn2": "8 Zr (4 at 2.85, 2 at 2.87 and 2 at 2.89 Å) and 4 Zn (2 at 3.26 and 2 at 3.30 Å)", "Zn3": "8 Zr (6 at 2.88 and 2 at 2.90 Å) and 6 Zn (2 at 3.26, 2 at 3.30 and 2 at 3.32 Å)"}, "lowest_mixture_of_other_formulas": [{"formula": "ZrZn", "space_group": "Pm-3m", "share_of_atoms": 0.833, "formation_energy_eV_per_atom": -0.322, "structure_is_from": "the Materials Project"}, {"formula": "ZrFe2", "space_group": "Fd-3m", "share_of_atoms": 0.125, "formation_energy_eV_per_atom": -0.199, "structure_is_from": "the Materials Project"}, {"formula": "Zr", "share_of_atoms": 0.042}], "energy_above_that_mixture_meV_per_atom": 35}, "structure": {"cell": {"a": 4.684, "b": 6.605, "c": 14.048}, "sites": [["Zr", "4g", 0, 0.2432, 0], ["Zr", "8l", 0, 0.2541, 0.3368], ["Fe", "2b", 0, 0.5, 0.5], ["Zn", "2c", 0.5, 0.5, 0], ["Zn", "4i", 0, 0, 0.1707], ["Zn", "4j", 0.5, 0, 0.3327]], "relaxed_in": "r²SCAN", "before_relaxation": {"source": "a calculated one from the Alexandria database", "space_group": "Immm", "cell": {"a": 4.701, "b": 6.63, "c": 14.058}, "sites": [["Zr", "4g", 0, 0.241, 0], ["Zr", "8l", 0, 0.2563, 0.3386], ["Fe", "2b", 0, 0.5, 0.5], ["Zn", "2c", 0.5, 0.5, 0], ["Zn", "4i", 0, 0, 0.1738], ["Zn", "4j", 0.5, 0, 0.3326]]}}, "run_times": {"relaxation_and_ground_state": ["The learned potential PET-OMat, first guess at the structure, which DFT may not use (12 atoms): 9 s on 4 vCPUs (Intel Xeon).", "r²SCAN single point, 2 runs (12 atoms): 14 s (192 k-points, light settings) and 21 s (48 k-points, spin-polarised) on 4 vCPUs (AMD EPYC).", "r²SCAN single point, 16 runs (spin-polarised): from 10 s (12 atoms, 192 k-points, light settings) to 2.0 min (48 atoms, 120 k-points) on 16 vCPUs (AMD EPYC), summing to 8.6 min.", "r²SCAN relaxation, 3 runs (spin-polarised): from 26 s (12 atoms, 200 k-points, 5 steps) to 3.4 min (48 atoms, 120 k-points, 4 steps) on 16 vCPUs (AMD EPYC), summing to 4.7 min.", "r²SCAN single point, 3 runs (12 atoms, spin-polarised, light settings): from 19 s (200 k-points) to 25 s (240 k-points) on 16 vCPUs (AMD EPYC), summing to 66 s.", "r²SCAN single point with band energies (12 atoms, 480 k-points, bands at 175 k-points, spin-polarised): 35 s on 16 vCPUs (AMD EPYC).", "Together these used 4.0 vCPU-hours."]}}